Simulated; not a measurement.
{"series": "Capture at the levels of F_O–Y_Hf in Hf₀.₅Zr₀.₅O₂ in hafnia's polar orthorhombic form, with Hf and Zr in alternate (001) planes", "what_changes": "the charge", "about": "These values are gathered from the members' own records, and the series may have further members that aren't given here. A pair of members is compared in the methods that have both. The methods disagree on it if two put it in opposite orders, each by more than any stated margin, and it's otherwise too close to tell if one is within that margin. Signs are counted likewise. A percentage is null where the mean size is within the margin. Agreement between methods doesn't show that they're right.", "quantities": [{"quantity": "the level above the valence band, in eV", "methods_and_checks": ["DFT, in supercells of 120 to 224 sites, with the screened hybrid HSE06, r²SCAN with 1/ε∞ of exact exchange (DD-r²SCAN), the middle-range hybrid HISS and plain r²SCAN. Each has its own band edges and its own curves, along the line between the two charges' minima. A small v is a vacancy. HSE06's levels passed their lab check, missing 55 measured ones, mostly in Si, Ge and GaN, by 0.13 eV on average (10% of the gap), while HISS's and r²SCAN's failed it. HSE06's differences within a host missed by 0.14 eV, nearly their own mean size, its only three in oxides were about 0.4 eV too shallow, and no gate oxide or silicon nitride was checked."], "members": [{"member": "(+1/0)", "note": "It lies on site 2 of O's 4 kinds (2 Hf and 1 Zr at a mean 2.11 Å in the crystal). Its own record has further notes. It's outside the gap in r²SCAN. The search for starts, in HSE06 or r²SCAN, met a state well under its own lowest F_O–Y_Hf(+1), at this charge or another, in which the host had rearranged further or another defect had formed. That state wasn't taken as a start.", "HSE06": 0.44, "DD-r²SCAN": 0.81, "HISS": 0.91, "r²SCAN": -0.16}, {"member": "(-1/-2)", "note": "It lies on site 1 of O's 4 kinds (1 Hf and 2 Zr at a mean 2.11 Å in the crystal). -1 is never the stable charge. Its own record has further notes. It's outside the gap in r²SCAN.", "HSE06": 5.36, "DD-r²SCAN": 5.82, "HISS": 6.18, "r²SCAN": 4.5}], "agreement": {"margin": 0.03, "all methods": {"on_each_pair's_order": {"disagree": 0}}, "DD-r²SCAN against HSE06": {"on_each_member's_sign": {"disagree": 0}, "on_each_pair's_order": {"disagree": 0}, "mean_difference": 0.415, "mean_absolute_difference_as_percent_of_the_mean_size": 14.3, "mean_absolute_difference_in_changes_between_members_as_percent_of_their_mean_size": 1.8}, "HISS against HSE06": {"on_each_member's_sign": {"disagree": 0}, "on_each_pair's_order": {"disagree": 0}, "mean_difference": 0.645, "mean_absolute_difference_as_percent_of_the_mean_size": 22.2, "mean_absolute_difference_in_changes_between_members_as_percent_of_their_mean_size": 7.1}, "r²SCAN against HSE06": {"on_each_pair's_order": {"disagree": 0}, "mean_difference": -0.73, "mean_absolute_difference_as_percent_of_the_mean_size": 25.2, "mean_absolute_difference_in_changes_between_members_as_percent_of_their_mean_size": 5.3}}}, {"quantity": "the mean of the two charges' relaxation energies, in eV", "methods_and_checks": ["DFT, in supercells of 120 to 224 sites, with the screened hybrid HSE06, r²SCAN with 1/ε∞ of exact exchange (DD-r²SCAN), the middle-range hybrid HISS and plain r²SCAN. Each has its own band edges and its own curves, along the line between the two charges' minima. A small v is a vacancy. These missed their lab check: 20 in HSE06, mostly in GaN, were too large by 0.17 eV on average (53% of their mean), as an offset and not a factor, though changes within a host were good to 28%."], "members": [{"member": "(+1/0)", "note": "It lies on site 2 of O's 4 kinds (2 Hf and 1 Zr at a mean 2.11 Å in the crystal). Its own record has further notes. HSE06's, DD-r²SCAN's, HISS's and r²SCAN's rest on an extended curve.", "HSE06": 1.21, "DD-r²SCAN": 1.26, "HISS": 1.41}, {"member": "(-1/-2)", "note": "It lies on site 1 of O's 4 kinds (1 Hf and 2 Zr at a mean 2.11 Å in the crystal). -1 is never the stable charge. Its own record has further notes. HSE06's and DD-r²SCAN's rest on an extended curve. In r²SCAN the relaxation energy of F_O–Y_Hf(-2) is from a calculated point that the curves leave out, where the carrier has partly spread.", "HSE06": 0.99, "DD-r²SCAN": 1.05, "HISS": 1.13, "r²SCAN": 0.81}]}, {"quantity": "the classical barrier to capturing an electron, in eV, where the level is in the gap and the curves give one under 2.5", "methods_and_checks": ["DFT, in supercells of 120 to 224 sites, with the screened hybrid HSE06, r²SCAN with 1/ε∞ of exact exchange (DD-r²SCAN), the middle-range hybrid HISS and plain r²SCAN. Each has its own band edges and its own curves, along the line between the two charges' minima. A small v is a vacancy. These missed their lab check: half of 16 in HSE06 were 0.12 to 2.3 eV where the measured activation energy is under 0.09, so a high one doesn't show that the real capture is slow."], "members": [{"member": "(+1/0)", "note": "It lies on site 2 of O's 4 kinds (2 Hf and 1 Zr at a mean 2.11 Å in the crystal). Its own record has further notes."}, {"member": "(-1/-2)", "note": "It lies on site 1 of O's 4 kinds (1 Hf and 2 Zr at a mean 2.11 Å in the crystal). -1 is never the stable charge. Its own record has further notes.", "DD-r²SCAN": 0.07}]}]}